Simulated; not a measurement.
{"formula": "CaLa2Y6", "space_group": "P-1", "property": "Bader charges", "method": {"name": "r²SCAN, with Bader's analysis of the density", "program": "our DFT code", "known_error": "In our tests on over 100 crystals, our DFT code's and VASP's mean charges of an element differed by 0.01 e in the median, and by about 0.3 e at most, in perchlorates, where our DFT code's match a calculation with all the electrons."}, "notes": ["Sites are numbered by element in the order of the structure's list, and are given only where an element's atoms differ by 0.05 e or more.", "A Bader charge is not an oxidation state: in a salt it's usually smaller, and in an alloy it also counts how the atoms share the space.", "Our own script averages the atoms' charges, and gives any maximum of the density on a bond between two like atoms of a non-metal or metalloid to those atoms.", "Electrons between the atoms, as in an electride, count as an atom's unless the density has a maximum there.", "The remaining notes are on the crystal's structure and ground state.", "r²SCAN can give a metal moments that are too large, or that the real one lacks, and can choose the wrong order."], "structure": {"cell": {"a": 7.395, "b": 9.199, "c": 9.766, "alpha": 76.77, "beta": 78.87, "gamma": 89.68}, "sites": [["Ca", "2i", 0.2131, 0.3349, 0.1438], ["La", "2i", 0.3776, 0.337, 0.4818], ["La", "2i", 0.4184, 0.9887, 0.338], ["Y", "2i", 0.0439, 0.3276, 0.8146], ["Y", "2i", 0.0821, -0.0014, 0.6691], ["Y", "2i", 0.1177, 0.667, 0.5153], ["Y", "2i", 0.2484, 0.9989, 0.9979], ["Y", "2i", 0.2823, 0.6695, 0.8511], ["Y", "2i", 0.4491, 0.6706, 0.1823]], "relaxed_in": "r²SCAN", "starting_structure": "a calculated one from the Alexandria database"}, "values": {"mean_charges_e": {"Ca": 1.07, "La": -0.09, "Y": -0.13}, "charges_of_unlike_sites_e": {"Y1": -0.22, "Y2": 0.12, "Y3": -0.13, "Y4": 0.11, "Y5": -0.48, "Y6": -0.2}, "mean_basin_volumes_Å3": {"Ca": 18.3, "La": 38.5, "Y": 36.8}, "electrons_outside_the_atoms_per_formula_unit": 0.09}, "ground_state": {"method": "r²SCAN", "program": "our DFT code", "energy_above_hull_meV_per_atom": 44, "magnetic_order": "antiferromagnetic"}, "notes_on_the_results": {"notes": ["The density has maxima away from the nuclei, whose 0.09 electrons per formula unit belong to no atom."]}, "run_times": {"this_property": ["Our DFT code, r²SCAN single point with Bader charges (18 atoms, 160 k-points, spin-polarised): 8.8 min on 16 vCPUs (AMD EPYC)."]}}